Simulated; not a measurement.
{"formula": "Sr4Zr3TiO12", "space_group": "P-1", "property": "point defect", "of": {"defect": "O vacancy", "site": ["O", "2i", 0.4424, 0.4916, 0.2592]}, "method": {"name": "r²SCAN supercell at one k-point, searched from several starting structures in PBEsol, corrected for its size, and set against HSE06's band edges", "program": "VASP 6.6.1, with our DFT code for the band edges and the permittivity, and pydefect 0.10.1 for the correction", "known_error": "Seven anion vacancies' levels were 0.6 eV from measured ones on average; formation energies were 0.5 eV off for Schottky and Frenkel pairs, nearly all in halides, and a like calculation of neutral oxygen vacancies was 0.8 eV off."}, "notes": ["In such a compound of Ti, HSE06's gap may be too wide as well as too narrow, and the levels' depths err with it. The edges' error also passes into the formation energies of charged states, and of those with a shallow or localised carrier.", "The remaining notes are on the crystal's structure and ground state.", "In a wide-gap oxide of Ti, V, Nb, Ta, Mo or W, the gap in r²SCAN is typically 0 to 15% below the measured edge of absorption, by our tests."], "caution": "Some of these results are doubtful; see the notes after them.", "structure": {"cell": {"a": 5.736, "b": 5.742, "c": 8.138, "alpha": 89.94, "beta": 89.97, "gamma": 89.94}, "sites": [["Sr", "2i", 0.0022, 0.4805, 0.7416], ["Sr", "2i", 0.4975, 0.9778, 0.7421], ["Zr", "1a", 0, 0, 0], ["Zr", "1b", 0, 0, 0.5], ["Zr", "1e", 0.5, 0.5, 0], ["Ti", "1h", 0.5, 0.5, 0.5], ["O", "2i", 0.0636, 0.9849, 0.2511], ["O", "2i", 0.2023, 0.7017, 0.9663], ["O", "2i", 0.2417, 0.7264, 0.5309], ["O", "2i", 0.2735, 0.241, 0.5287], ["O", "2i", 0.2985, 0.2022, 0.9694], ["O", "2i", 0.4424, 0.4916, 0.2592]], "relaxed_in": "r²SCAN", "starting_structure": "a calculated one from the Materials Project"}, "values": {"host_band_gap_eV": 4.24, "stable_charges": [2, 1, 0], "further_charges_may_be_stable": true, "transition_levels": [{"charges": "+2/+1", "above_valence_band_eV": null, "below_conduction_band_eV": null}, {"charges": "+1/0", "above_valence_band_eV": null, "below_conduction_band_eV": null}], "formation_energy_with_fermi_level_at_valence_band_top_eV": {"+2": -6.88, "+1": null, "0": 1.33}, "formation_energy_with_fermi_level_in_mid_gap_eV": -2.64, "growth_for_these_energies": {"favours_the_defect": "most", "chemical_potentials_from_elements_at_0_K_eV": {"O": -5.39}, "in_equilibrium_with": ["the phases into which the crystal would decompose, in its place", "solid SrTiO₃ from the Materials Project", "solid Ti₂O from the Materials Project", "solid Sr₄Ti₃O₁₀ from the Materials Project"]}, "opposite_growth": {"chemical_potentials_from_elements_at_0_K_eV": {"O": -1.1}, "in_equilibrium_with": ["the phases into which the crystal would decompose, in its place", "O₂ gas at 1000 K and 1 bar"], "adds_to_formation_energy_eV": 4.29}, "unpaired_electrons": {"+2": 0, "+1": 1, "0": 0}}, "ground_state": {"method": "r²SCAN", "program": "our DFT code", "energy_above_hull_meV_per_atom": 14, "magnetic_order": "none"}, "notes_on_the_results": {"notes": ["Charges from +2 to 0 were calculated, in a supercell of 80 atoms whose images lie 11.5 Å apart. There, at one mean-value k-point, away from Γ, VASP relaxed eight defect structures with PBEsol, and then, with r²SCAN, the best at each charge that the defect held. A relaxation stops, often at its first step in the second functional, once it is predicted to gain under 4 meV more in the first or 8 meV in the second, and that gain is counted. One that runs out of steps may have up to 50 meV left. The size correction (after Kumagai and Oba) uses a static permittivity of 65 to over 200 by axis. Of three sites it is on the one that is lowest at a charge of +2, by 0.37 and 0.59 eV in PBEsol. Its other charges were started only there, and on another site its levels may differ. Of the six sites that O has, only three were calculated.", "Aligned by the mean electrostatic potential, HSE06's valence-band top lies 0.73 eV below r²SCAN's, and its conduction-band bottom 0.40 eV above r²SCAN's, whose gap is 3.11 eV with the supercell's settings. Unless it is said below, a deep level stays put while those edges move, so its depth changes by that edge's shift.", "The charges' crossing (+2/0) lies 4.11 eV above the valence-band top.", "At a charge of +2, its nearest Ti (at first 1.99 Å away) moves about 0.25 Å outwards, and its nearest Zr (at first 2.14 Å away) moves about 0.2 Å outwards. At a charge of 0, its nearest Ti (at first 1.99 Å away) moves about 0.1 Å outwards, and its nearest Zr (at first 2.14 Å away) moves about 0.1 Å outwards. At a charge of +1 the defect has the localised electron. 79% of its orbital is on one Ti. The Ti's 5 bonds to O, of 1.79 to 1.97 Å, lengthen by between 0.02 and 0.09 Å.", "These energies put the crystal 14 meV per atom above its competing phases of other formulas, which is within the functional's error, so it is taken as level with them, which narrows the chemical potentials' range or fixes them.", "The following capture's numbers are only for information, and aren't settled, since the energy of one of its two charges isn't. At a charge of +1 the defect can capture a hole from the valence-band top, which frees 4.00 eV. The atoms then move, by 1.3 amu^½ Å in mass-weighted distance, and give 0.87 eV to phonons, so the emission peaks at 3.12 eV. Of that relaxation, 0.40 eV is the correction for the cell's size, mostly for the ions' polarisation beyond it. The motion and its forces are only those within the cell. By the forces that set off that motion, the phonons' mean energy is 83 meV, and so the Huang–Rhys factor is 11. That makes the band 0.63 eV wide at half its height in the cold, and 0.66 eV at 300 K. The two states' parabolas cross 2.8 eV up, which is the classical barrier to capture without light. Any error in HSE06's gap passes into these energies.", "No run was made at a negative charge, since the search stops where PBEsol shows no level of the defect's own for more electrons, so such a state isn't ruled out.", "An electron traps itself beside it by 0.24 eV, and in the perfect crystal by 0.28 eV, so the defect hardly binds it, and the energy and levels at a charge of +1 aren't counted.", "These numbers aren't settled, and are only for information. With the Fermi level at the valence-band top, the formation energy came out at −2.88 eV at a charge of +1. A localised carrier's energy is from an orbital of the distorted cell without it, and moves with its band edge from r²SCAN to HSE06. Counted from the valence-band top, the runs put the level (+2/+1) at 4.00 eV and the level (+1/0) at 4.22 eV.", "O₂ is taken as no richer than at 1000 K and 1 bar, and all else is at 0 K. With the Fermi level less than 3.44 eV above the valence-band top its energy is below zero, so it would form until it had pushed the Fermi level back."]}, "run_times": {"this_property": ["Our DFT code, r²SCAN single point (20 atoms, 36 k-points): 22 s on 4 vCPUs (Intel Xeon Platinum 8488C).", "Our DFT code, HSE06 single point (20 atoms, 24 k-points): 62 s on 16 vCPUs (AMD EPYC).", "Our DFT code, r²SCAN single point with band energies (20 atoms, 64 k-points, bands at 4 k-points): 23 s on 4 vCPUs (Intel Xeon Platinum 8488C).", "Our DFT code, r²SCAN DFPT Γ-point phonons, permittivity and Born charges with their ground state (20 atoms, 36 k-points, further k-points of its own for the field's response): 3.0 min on 4 vCPUs (Intel Xeon 6975P-C).", "Our DFT code, r²SCAN DFPT Γ-point phonons with their ground state (20 atoms, 150 k-points): 2.1 min on 16 vCPUs (AMD EPYC).", "pydefect, finite-size charge corrections, 9 runs: 2 to 4 s each on 4 vCPUs, summing to 24 s.", "Its runs, timed or not, include those on the perfect crystal, and any on an element, but not those behind its hull of competing phases."]}}